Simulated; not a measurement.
{"formula": "Ca2PdGa6", "space_group": "C2/m", "property": "Bader charges", "method": {"name": "r²SCAN, with Bader's analysis of the density", "program": "our DFT code", "known_error": "In our tests on over 100 crystals, our DFT code's and VASP's mean charges of an element differed by 0.01 e in the median, and by about 0.3 e at most, in perchlorates, where our DFT code's match a calculation with all the electrons."}, "notes": ["A Bader charge is not an oxidation state: in a salt it's usually smaller, and in an alloy it also counts how the atoms share the space.", "Our own script averages the atoms' charges, and gives any maximum of the density on a bond between two like atoms of a non-metal or metalloid to those atoms.", "Electrons between the atoms, as in an electride, count as an atom's unless the density has a maximum there."], "structure": {"cell": {"a": 10.166, "b": 5.834, "c": 6.055, "beta": 106.65}, "sites": [["Ca", "4i", 0.3535, 0, 0.1505], ["Pd", "2a", 0, 0, 0], ["Ga", "4i", 0.1183, 0, 0.679], ["Ga", "8j", 0.1353, 0.275, 0.3305]], "relaxed_in": "r²SCAN", "starting_structure": "a calculated one from the Alexandria database"}, "values": {"mean_charges_e": {"Ca": 1.35, "Pd": -0.93, "Ga": -0.3}, "mean_basin_volumes_Å3": {"Ca": 14.0, "Pd": 22.7, "Ga": 20.2}}, "ground_state": {"method": "r²SCAN", "program": "our DFT code", "energy_above_hull_meV_per_atom": 67, "magnetic_order": "none"}, "run_times": {"this_property": ["Our DFT code, r²SCAN single point with Bader charges (9 atoms, 540 k-points): 16 s on 16 vCPUs (Intel Xeon)."]}}